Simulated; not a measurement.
{"material": "amorphous SiO₂/largely crystalline HfO₂ with an oxide layer of Al, at 10.9×10¹⁴ cations/cm²", "family": "thinner and thicker dipole layers between amorphous silica and largely crystalline hafnia", "design": {"dopant": "Al", "codopant": null, "share": 50, "cations": 12}, "added_cations_1e14_per_cm2": {"Al": 10.88}, "method": "Learned potentials made this structure. NEP89 quenched the two films, and PET-MAD relaxed them, and then, with every mass set to 25 u, melted the middle of the stack at 5000 K, held it at 3200 K for 4.5 ps, cooled it to 1400 K in 9 ps and then to 100 K, and relaxed it. r²SCAN at 500 eV (PAW, Γ point, dipole correction) then relaxed it for up to 12 steps, towards 0.12 eV/Å. Atoms tagged 0 stayed where the potentials put them, and those tagged 2 moved as one body. The undoped stacks' and crystalline oxides' values were calculated beforehand in the DFT code, with the same PAW files. A threshold shift is the vacuum step of a blank, which is the same stack with a layer of HfO₂, less this stack's. The blank's layer has as many cations as this one. What HSE06 adds to the blank is taken from a blank with eight. No cell was tested for whether bonds still join the silica to the hafnia.", "check_against_measurements": "At this dose the method failed its check. With La, Al and Y, mean shifts from the blank were 0.37 V off, where predicting no shift gives 0.29, though the three came out in the measured order. From the stack with no layer, which wasn't the check's zero, they were 0.20 V off. The measured values were interpolated or scaled from other doses, and the other elements and quantities are unchecked at this one. Measured with Al alone, in other stacks: +40 mV for each 10¹⁴/cm² (Suarez-Segovia et al., IEEE Electron Device Letters), and +0.12 V for 0.56 nm of its oxide (Zheng et al., IEEE Transactions on Electron Devices, 2022).", "limits": "There is no silicon channel, gate metal or fixed charge, and the layer was put at the interface by hand. The potentials have no explicit long-range electrostatics. PET-MAD's energies favour large dipoles more than r²SCAN's do, so it probably exaggerates differences between layers. The slab's free faces can set its gap. The melt's height is fixed by an assumed volume for each oxide, which the added thickness mostly repeats.", "note": "This is one small glass. Its step scatters from glass to glass by 0.6 to 1.2 V, depending on the layer, so only the mean of many is a prediction. A state's shares are as the DFT code divides it among the atoms, and another division would give other shares.", "zero_of_the_shifts": "The blank only adds HfO₂ to HfO₂, which should shift nothing, yet its vacuum step lies 0.41 ± 0.05 V from that of the stack with no layer, for an unknown cause. So the zero of these shifts is unsure by about that much, and those from the blank were mostly more negative than the measured ones.", "threshold_shift_of_all_cells_V": {"mean": 0.295, "standard_error": 0.088, "cells": 125, "mean_from_the_stack_with_no_layer": 0.718}, "r2SCAN": {"vacuum_step_hafnia_less_silica_eV": -2.313, "slab_gap_eV": 4.121, "highest_filled_state_shares": {"O": 0.97, "Si": 0.03, "Hf": 0.0, "Al": 0.0}, "lowest_empty_state_shares": {"O": 0.4, "Si": 0.0, "Hf": 0.6, "Al": 0.0}, "threshold_shift_V": 0.397, "largest_force_left_eV_per_angstrom": 0.092, "dopants": {"Al": {"effective_coordination_number": 4.24, "oxygen_bond_angstrom": 1.793, "share_of_its_oxygens_on_Si": 0.26, "share_of_its_oxygens_on_Hf": 0.74}}, "Si_O_Si_bridges": 42, "oxygens_on_one_Si": 12, "O_O_bonds": 0}, "structure_from_the_learned_potentials": {"cell_angstrom": [10.5, 10.5, 29.0], "elements": "O Si Si Si O O O Si O O O Si Si O Si O Si Si Si O Si O O Si O O O Si Si O O O O O Si O O Si O O Si O O O O Si O O Si O O O O Si O Si O O O Si Si O O Si O O O O O O O O O O O O O O O Hf O O O Hf O O O Hf O O Hf O Hf O O O O Hf O O O Hf O O Hf O O Hf Hf Hf O O O Hf O Hf O O O O O Hf Hf Hf Hf O O O Hf Hf O O Hf O O O Hf Hf Hf O Hf O O O O O O Al Al O Al O O Al O O Al O Al O Al O O O Al Al O O O O Al Al O Al", "tags": "001111000001101110010001101001100011101001111100110101001111100011011110122121111112121212212111211222211221211221212212121221111222122211212221111111111111111111111111111111", "positions_angstrom": [[3.377, 3.662, 5.705], [4.443, 4.417, 6.689], [7.23, 6.66, 8.827], [5.142, 2.287, 15.633], [4.065, 6.901, 13.455], [2.054, 6.491, 11.758], [4.053, 10.207, 8.154], [3.452, 9.07, 7.151], [10.32, 10.194, 5.519], [0.429, 7.787, 6.802], [9.6, 4.135, 7.017], [10.401, 9.443, 13.399], [5.16, 0.213, 9.257], [0.727, 4.237, 5.062], [3.618, 10.241, 11.959], [3.254, 8.709, 11.57], [0.671, 7.135, 11.213], [1.226, 7.245, 8.151], [0.24, 4.218, 8.135], [5.684, 2.754, 14.185], [5.361, 7.169, 6.634], [0.87, 9.965, 7.974], [9.397, 2.346, 5.028], [7.537, 9.201, 12.907], [0.68, 1.287, 9.851], [4.699, 8.564, 6.247], [6.546, 9.911, 9.125], [9.644, 3.925, 5.43], [10.428, 0.563, 8.649], [0.322, 8.448, 12.147], [9.106, 10.35, 9.204], [4.219, 6.012, 6.566], [7.773, 5.666, 7.661], [6.551, 6.678, 5.642], [1.845, 1.915, 10.773], [5.44, 1.784, 8.922], [10.118, 3.843, 9.568], [0.819, 9.331, 6.474], [5.142, 0.611, 15.976], [2.749, 7.837, 7.989], [1.814, 3.294, 5.908], [8.18, 7.87, 9.341], [2.367, 0.787, 11.811], [8.898, 8.881, 13.779], [6.118, 5.167, 12.557], [3.495, 7.164, 11.967], [6.019, 4.172, 6.297], [0.948, 5.666, 8.247], [7.939, 9.429, 9.792], [4.708, 0.145, 10.814], [9.992, 1.498, 7.396], [6.667, 7.87, 12.795], [1.41, 1.772, 5.498], [4.459, 2.974, 9.405], [2.364, 9.515, 6.023], [7.235, 5.285, 6.152], [10.327, 0.559, 13.167], [3.076, 2.31, 9.836], [0.738, 7.682, 9.672], [10.376, 4.111, 11.172], [5.642, 5.283, 11.0], [4.112, 3.984, 8.214], [5.928, 7.349, 8.161], [10.37, 1.303, 5.814], [6.887, 5.711, 10.082], [10.269, 5.75, 11.343], [1.483, 3.366, 7.506], [7.954, 9.623, 11.394], [4.521, 6.439, 10.924], [9.402, 3.355, 12.21], [5.11, 3.816, 10.613], [8.346, 4.826, 5.035], [3.511, 9.163, 17.668], [3.393, 5.352, 22.154], [10.392, 0.102, 22.151], [8.798, 1.269, 20.28], [6.891, 7.88, 21.964], [6.954, 6.69, 18.459], [1.64, 3.824, 20.064], [1.728, 5.252, 18.651], [8.862, 1.782, 15.479], [10.294, 4.613, 18.71], [3.328, 1.193, 18.481], [10.392, 3.878, 23.54], [6.444, 4.286, 19.115], [8.641, 2.585, 23.912], [8.596, 3.784, 20.304], [1.642, 1.215, 22.434], [6.333, 8.95, 17.812], [5.141, 7.837, 23.92], [3.393, 3.877, 23.537], [2.858, 6.874, 18.195], [5.144, 1.214, 22.434], [6.794, 10.329, 13.753], [3.759, 4.44, 18.875], [9.365, 10.083, 17.172], [3.391, 2.626, 21.951], [9.82, 8.244, 16.142], [5.151, 1.848, 20.329], [1.646, 5.025, 23.971], [3.392, 0.099, 22.148], [8.642, 6.47, 22.451], [1.641, 2.584, 23.905], [8.25, 4.722, 16.964], [3.539, 7.569, 16.364], [8.642, 10.281, 23.968], [10.393, 5.354, 22.159], [6.728, 8.22, 19.758], [10.391, 9.134, 23.547], [3.282, 8.098, 19.729], [0.848, 1.698, 15.661], [5.142, 2.584, 23.906], [10.385, 2.63, 21.953], [8.366, 5.225, 18.92], [5.143, 5.024, 23.97], [10.322, 8.045, 19.812], [10.383, 7.881, 21.965], [8.639, 7.838, 23.926], [2.069, 6.771, 15.466], [6.891, 2.628, 21.952], [4.948, 9.352, 19.903], [8.642, 1.218, 22.437], [7.031, 2.491, 19.829], [5.144, 6.466, 22.448], [6.894, 3.877, 23.539], [8.587, 9.201, 19.609], [5.007, 6.732, 20.12], [9.969, 6.25, 15.257], [5.032, 0.015, 18.076], [3.392, 9.133, 23.543], [6.894, 5.353, 22.156], [1.643, 10.28, 23.965], [10.332, 2.787, 19.776], [5.141, 10.28, 23.966], [1.639, 7.838, 23.918], [8.644, 5.026, 23.972], [10.007, 2.415, 13.912], [3.367, 2.72, 19.881], [6.892, 9.132, 23.546], [1.534, 6.74, 20.285], [1.642, 6.467, 22.448], [6.893, 0.1, 22.151], [3.39, 7.878, 21.963], [8.754, 6.718, 20.309], [7.988, 7.424, 16.061], [1.538, 9.299, 19.606], [5.311, 8.312, 15.397], [10.034, 1.217, 16.736], [8.298, 5.664, 15.462], [6.233, 2.813, 16.706], [6.402, 7.515, 16.769], [0.592, 9.096, 14.845], [1.685, 1.426, 20.404], [1.799, 0.416, 18.966], [6.814, 0.745, 18.72], [4.052, 10.243, 13.495], [7.96, 3.016, 16.438], [1.608, 4.46, 16.762], [6.656, 4.144, 13.904], [8.291, 3.972, 14.58], [5.345, 9.962, 14.591], [5.012, 6.358, 17.059], [10.407, 7.438, 17.925], [1.3, 3.291, 11.462], [5.776, 6.726, 13.671], [1.957, 3.027, 15.717], [0.47, 1.307, 18.29], [3.631, 2.762, 15.835], [8.746, 2.213, 17.952], [0.996, 3.883, 14.394], [5.219, 5.533, 18.685], [0.998, 5.426, 15.314], [6.55, 5.704, 14.882], [8.533, 0.279, 18.692]]}, "structure_after_r2SCAN": {"cell_angstrom": [10.5, 10.5, 29.0], "elements": "O Si Si Si O O O Si O O O Si Si O Si O Si Si Si O Si O O Si O O O Si Si O O O O O Si O O Si O O Si O O O O Si O O Si O O O O Si O Si O O O Si Si O O Si O O O O O O O O O O O O O O O Hf O O O Hf O O O Hf O O Hf O Hf O O O O Hf O O O Hf O O Hf O O Hf Hf Hf O O O Hf O Hf O O O O O Hf Hf Hf Hf O O O Hf Hf O O Hf O O O Hf Hf Hf O Hf O O O O O O Al Al O Al O O Al O O Al O Al O Al O O O Al Al O O O O Al Al O Al", "tags": "001111000001101110010001101001100011101001111100110101001111100011011110122121111112121212212111211222211221211221212212121221111222122211212221111111111111111111111111111111", "positions_angstrom": [[3.377, 3.662, 5.705], [4.443, 4.417, 6.689], [7.232, 6.658, 8.814], [4.994, 2.195, 15.47], [4.02, 6.911, 13.294], [2.023, 6.441, 11.64], [4.053, 10.207, 8.154], [3.452, 9.07, 7.151], [10.32, 10.194, 5.519], [0.429, 7.787, 6.802], [9.6, 4.135, 7.017], [10.39, 9.403, 13.343], [5.17, 0.2, 9.237], [0.727, 4.237, 5.062], [3.568, 10.196, 11.864], [3.202, 8.683, 11.4], [0.622, 7.09, 11.163], [1.226, 7.245, 8.151], [0.24, 4.218, 8.135], [5.547, 2.647, 14.02], [5.361, 7.169, 6.634], [0.87, 9.965, 7.974], [9.397, 2.346, 5.028], [7.527, 9.109, 12.877], [0.655, 1.303, 9.846], [4.699, 8.564, 6.247], [6.554, 9.895, 9.134], [9.644, 3.925, 5.43], [10.428, 0.563, 8.649], [0.28, 8.378, 12.127], [9.112, 10.345, 9.215], [4.219, 6.012, 6.566], [7.773, 5.666, 7.661], [6.551, 6.678, 5.642], [1.828, 1.916, 10.753], [5.435, 1.764, 8.886], [10.091, 3.83, 9.543], [0.819, 9.331, 6.474], [5.005, 0.53, 15.848], [2.749, 7.837, 7.989], [1.814, 3.294, 5.908], [8.189, 7.857, 9.334], [2.336, 0.762, 11.767], [8.888, 8.844, 13.792], [6.024, 5.141, 12.476], [3.454, 7.139, 11.805], [6.019, 4.172, 6.297], [0.948, 5.666, 8.247], [7.951, 9.413, 9.782], [4.702, 0.141, 10.791], [9.992, 1.498, 7.396], [6.738, 7.735, 12.758], [1.41, 1.772, 5.498], [4.447, 2.94, 9.371], [2.364, 9.515, 6.023], [7.235, 5.285, 6.152], [10.264, 0.495, 13.055], [3.059, 2.301, 9.819], [0.687, 7.687, 9.65], [10.334, 4.086, 11.133], [5.607, 5.252, 10.909], [4.112, 3.984, 8.214], [5.928, 7.349, 8.161], [10.37, 1.303, 5.814], [6.885, 5.692, 10.056], [10.216, 5.719, 11.342], [1.483, 3.366, 7.506], [7.97, 9.571, 11.393], [4.481, 6.4, 10.775], [9.309, 3.304, 12.094], [5.117, 3.764, 10.577], [8.346, 4.826, 5.035], [3.369, 9.066, 17.509], [3.23, 5.247, 21.937], [10.228, -0.004, 21.934], [8.641, 1.159, 20.078], [6.728, 7.775, 21.746], [6.804, 6.584, 18.271], [1.487, 3.71, 19.865], [1.573, 5.154, 18.462], [8.694, 1.68, 15.308], [10.145, 4.52, 18.544], [3.139, 1.102, 18.258], [10.23, 3.773, 23.322], [6.283, 4.19, 18.922], [8.478, 2.48, 23.694], [8.433, 3.668, 20.106], [1.479, 1.11, 22.216], [6.144, 8.84, 17.646], [4.978, 7.732, 23.702], [3.23, 3.772, 23.319], [2.665, 6.785, 17.962], [4.981, 1.109, 22.216], [6.733, 10.211, 13.707], [3.599, 4.348, 18.682], [9.2, 9.988, 16.984], [3.228, 2.521, 21.733], [9.672, 8.17, 15.933], [4.987, 1.717, 20.081], [1.483, 4.92, 23.753], [3.229, -0.006, 21.93], [8.479, 6.365, 22.234], [1.478, 2.479, 23.687], [8.138, 4.626, 16.791], [3.392, 7.484, 16.162], [8.479, 10.176, 23.75], [10.23, 5.249, 21.941], [6.564, 8.122, 19.554], [10.228, 9.029, 23.329], [3.119, 7.997, 19.5], [0.687, 1.646, 15.508], [4.979, 2.478, 23.688], [10.222, 2.525, 21.735], [8.218, 5.124, 18.737], [4.98, 4.919, 23.752], [10.158, 7.952, 19.597], [10.22, 7.776, 21.747], [8.476, 7.733, 23.708], [1.986, 6.644, 15.206], [6.728, 2.523, 21.734], [4.787, 9.258, 19.743], [8.478, 1.112, 22.219], [6.876, 2.388, 19.596], [4.981, 6.361, 22.23], [6.73, 3.772, 23.322], [8.428, 9.102, 19.421], [4.834, 6.628, 19.901], [9.836, 6.177, 15.064], [4.869, -0.063, 17.948], [3.229, 9.028, 23.325], [6.731, 5.248, 21.938], [1.48, 10.175, 23.747], [10.173, 2.691, 19.573], [4.978, 10.174, 23.748], [1.476, 7.733, 23.7], [8.481, 4.921, 23.754], [9.872, 2.346, 13.778], [3.202, 2.615, 19.664], [6.729, 9.027, 23.328], [1.38, 6.64, 20.075], [1.479, 6.362, 22.23], [6.73, -0.006, 21.934], [3.227, 7.772, 21.745], [8.604, 6.617, 20.11], [7.844, 7.333, 15.902], [1.369, 9.2, 19.396], [5.209, 8.199, 15.239], [9.867, 1.121, 16.548], [8.168, 5.584, 15.301], [6.077, 2.748, 16.54], [6.255, 7.402, 16.607], [0.58, 9.063, 14.79], [1.533, 1.311, 20.193], [1.626, 0.312, 18.752], [6.679, 0.625, 18.518], [3.971, 10.136, 13.405], [7.808, 2.935, 16.248], [1.448, 4.386, 16.571], [6.5, 4.063, 13.78], [8.145, 3.88, 14.43], [5.256, 9.866, 14.493], [4.842, 6.272, 16.891], [10.229, 7.332, 17.729], [1.261, 3.28, 11.45], [5.703, 6.684, 13.593], [1.812, 2.958, 15.536], [0.283, 1.197, 18.108], [3.484, 2.68, 15.654], [8.574, 2.132, 17.772], [0.862, 3.81, 14.212], [5.06, 5.425, 18.485], [0.864, 5.353, 15.106], [6.399, 5.596, 14.798], [8.39, 0.171, 18.503]]}, "run_times": ["melt and quench of 2 cells with the learned potential PET-MAD, 64 runs (174 atoms): 3,056 to 6,190 s each on 4 vCPUs (AMD EPYC).", "r²SCAN relaxation, 128 runs (174 atoms): 103 to 1,002 s each on 16 vCPUs (AMD EPYC, Intel Xeon).", "HSE06 single point, 4 runs (174 atoms): 357 to 930 s each on 16 vCPUs (AMD EPYC, Intel Xeon)."]}